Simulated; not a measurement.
{"formula": "TlAgTcBr6", "space_group": "P312", "property": "orbital make-up of the electronic states", "method": {"name": "r²SCAN+rVV10, with Löwdin's projections of the states", "program": "our DFT code", "known_error": "In our tests on 61 crystals, our DFT code and VASP agreed within 0.05 eV on a centre and 1 point on a share nine times in ten, but another choice of orbitals often changes a share by 10 to 60% of itself, and typically moves a centre by 0.1 eV, or by 0.3 for an early metal's d and 0.7 for a metal's p."}, "notes": ["Our DFT code projects the states on free atoms' orbitals, made orthogonal by Löwdin's method, and our own script averages over energy, so counts and shares are approximate.", "A shell's centre is the mean energy of the middle 80% of its filled states, over all its element's atoms, and its marks are the means around their 10% and 90% points. Its count includes its share of the bonds, so a formally empty shell has one too.", "Energies are from the valence-band top, and states are counted down to −12 eV, or −17 for Tl 6s, Tl 6p and Br 4p. A shell may have gaps between its marks, so its centre is a mean and needn't be a level. Weight in a distant band can pull a mark far out, and the centre too.", "The shares of the highest filled and the lowest empty state are means over any states that are degenerate with them. Those within 0.3 eV can differ, since a flatter band nearby can outweigh that state.", "The rest of the states lies in shells that aren't named, such as most elements' outer s, or in no orbital, as between the atoms. Most metals' empty p shells aren't projected on, so their neighbours' counts and shares take in part of that weight.", "These states are calculated without spin–orbit coupling, which would split Br 4p and Tl 6p.", "The remaining notes are on the crystal's structure and ground state.", "Without a U, the gap in r²SCAN+rVV10 of a compound with moments on an open d shell can be several times too narrow.", "r²SCAN+rVV10 can choose the wrong magnetic order, or give one to a crystal that really has none."], "caution": "The crystal's structure or ground state is in some doubt; see the notes after the results.", "structure": {"cell": {"a": 7.058, "c": 6.655}, "sites": [["Tl", "1a", 0, 0, 0], ["Ag", "1d", "1/3", "2/3", 0.5], ["Tc", "1f", "2/3", "1/3", 0.5], ["Br", "6l", 0.387, 0.0338, 0.7211]], "relaxed_in": "r²SCAN+rVV10", "starting_structure": "a calculated one from the Alexandria database"}, "values": {"filled_shells": {"Tl 6s": {"electrons_per_atom": 1.9, "centre_eV": -4.01, "lower_mark_eV": -5.5, "upper_mark_eV": -0.8}, "Tl 6p": {"electrons_per_atom": 0.8, "centre_eV": null, "lower_mark_eV": null, "upper_mark_eV": -1.1}, "Ag 4d": {"electrons_per_atom": 9.9, "centre_eV": -2.2, "lower_mark_eV": -3.6, "upper_mark_eV": -0.6}, "Tc 4d": {"electrons_per_atom": 5.3, "centre_eV": -3.35, "lower_mark_eV": -4.6, "upper_mark_eV": -1.0}, "Br 4p": {"electrons_per_atom": 5.3, "centre_eV": -2.61, "lower_mark_eV": -4.5, "upper_mark_eV": -0.8}}, "shares_within_0.3_eV_of_the_valence_band_top_percent": {"Br 4p": 62, "Ag 4d": 29, "Tl 6s": 5, "Tc 4d": 3, "Tl 6p": 1, "the rest": 1}, "shares_within_0.3_eV_of_the_conduction_band_bottom_percent": {"Tc 4d": 76, "Br 4p": 18, "Tl 6p": 2, "Ag 4d": 1, "the rest": 3}, "shares_of_the_highest_filled_state_percent": {"Br 4p": 66, "Ag 4d": 25, "Tl 6s": 9}, "shares_of_the_lowest_empty_state_percent": {"Tc 4d": 79, "Br 4p": 13, "Tl 6p": 4, "the rest": 4}}, "ground_state": {"method": "r²SCAN+rVV10", "program": "our DFT code", "energy_above_hull_meV_per_atom": 64, "magnetic_order": "antiferromagnetic"}, "notes_on_the_results": {"notes": ["Part of Tl 6p lies far down, among the s bands, which pull its lower mark down to −14.9 eV, and can pull its centre too, which comes out at −5.38 eV, so neither is given as a value.", "The remaining notes are on the crystal's structure and ground state.", "In its magnetic order, a distortion strains the crystal by up to 0.9% and shifts atoms by up to 0.03 Å, which is averaged out in the structure that is given."]}, "run_times": {"this_property": ["Our DFT code, r²SCAN+rVV10 single point with density of states (18 atoms, 36 k-points, 441-point k-mesh for the density of states, spin-polarised): 2.9 min on 16 vCPUs (Intel Xeon)."]}}